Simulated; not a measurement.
{"property": "migration barrier of a dopant or an impurity", "host": "GeO2", "host_structure": "rutile", "guest": "W", "defect": "interstitial W", "charge": 3, "unpaired_electrons": 1, "choice_of_charge": "A rough first look in r²SCAN tried the charges +6, +5, +4, +3 and +2. This one was taken as the lowest of those over part of the gap. It needn't be the stable one at a given Fermi level.", "definition": "The highest point of the lowest path that was found on which the guest can travel without end in at least one direction, counted from the defect's lowest form (a form is a relaxed local minimum), at a fixed charge and spin. As for diffusion in equilibrium, the path needn't pass through that form, though a guest that starts there has to get out of it first. The guest may take a host atom's site while that atom stays beside it (within 3.3 Å for the lowest form, unless the path has a lower one, and about 4.7 Å on the way, or 0.3 Å more in the larger cell). It leaves out the energy to form the defect, and any trapping at others.", "method": "Plane-wave PAW DFT in our DFT code, on the host's r²SCAN lattice, with the supercell fixed and all atoms free. Forms were relaxed from many starts and joined by climbing-image elastic bands, in r²SCAN at 420 eV, in 96 sites with one mean-value k-point. The search then went on from its low forms and hops in 288 sites with one mean-value k-point. In all it took 162 relaxations and 147 bands in r²SCAN. r²SCAN's barrier is from single points on the deciding structures, at 520 eV with 2×2×2 k-points. HSE06's adds to each of those the change from r²SCAN to HSE06 in the 96-site cell, where both relaxed the forms and the bands. HSE06 had no search of its own. The number of unpaired electrons was held, and a path on which it changes could be lower. A charged cell has a uniform background, and no correction, which would nearly cancel in a barrier. There is no zero-point, thermal, spin–orbit or added dispersion term.", "known_errors": "Against measured barriers of interstitials, r²SCAN missed 13 in covalent semiconductors, mostly silicon, by 0.11 eV on average (at worst 0.75 too low); 5 of H, Li and He in TiO₂, SnO₂ and In₂O₃ by 0.42 eV on average (at worst 1.15 too low); and 10 loosely measured ones, most in nitrides, by 0.43 eV on average (at worst 1.15 too low). HSE06 did about as well. None was of a halogen or in HfO₂, ZrO₂ or Al₂O₃, and a measured barrier can include trapping or be along a harder direction. The search can miss a lower form or path. A second one, with other random starts and twice the effort, moved 3 of 97 barriers by over 0.1 eV. VASP, on the same structures, came within 0.02 eV of 18 r²SCAN barriers of closed-shell defects in hosts with a gap, on average, and 0.11 at worst.", "migration_barrier_eV": {"r2SCAN": 2.4, "HSE06": 2.39}, "r2SCAN_barrier_is_for_travel": "along [0 0 1]", "directions": {"about": "These are r²SCAN's as relaxed, and those by extent count from form A. Directions and planes are in the conventional cell, and stand for their equivalents, which together may span more dimensions than one path does. All but the lowest had a lighter search, and so are upper bounds.", "r2SCAN_barriers_by_extent_of_travel_eV": {"along [0 0 1]": 2.4, "in all three dimensions": 2.45}, "if_it_never_rests_on_a_host_site": {"r2SCAN_barrier_eV": 1.72, "from_a_form_whose_r2SCAN_energy_is_eV": 0.68, "which_is": "W between the sites. Nearest to the guest are 4 O at 1.90 to 1.99 Å and 2 O at 2.23 Å."}}, "path": {"about": "Structures and energies here are r²SCAN's as relaxed, before the final single points, and energies count from form A. A letter stands for all of a form's copies by symmetry, and a hop may be taken either way. Up to five of the lowest forms are listed, with those on the path. Other atoms than those named may lie well off their sites.", "forms": {"A": {"r2SCAN_energy_eV": 0.0, "is": "W on a site of Ge, with a displaced Ge atom 3.2 Å from it. Nearest to the guest are 6 O at 1.91 to 1.96 Å."}, "B": {"r2SCAN_energy_eV": 0.68, "is": "W between the sites. Nearest to the guest are 4 O at 1.90 to 1.99 Å and 2 O at 2.23 Å."}, "C": {"r2SCAN_energy_eV": 0.92, "is": "W on a site of Ge, with a displaced Ge atom 2.5 Å from it. Nearest to the guest are 6 O at 1.96 to 2.13 Å."}, "D": {"r2SCAN_energy_eV": 1.35, "is": "W on a site of Ge, with a displaced Ge atom 2.5 Å from it. Nearest to the guest are 6 O at 1.95 to 2.15 Å."}, "E": {"r2SCAN_energy_eV": 1.36, "is": "W on a site of Ge, with a displaced Ge atom 2.4 Å from it. Nearest to the guest are 6 O at 1.92 to 2.18 Å and 1 Ge at 2.36 Å."}, "F": {"r2SCAN_energy_eV": 2.08, "is": "W between the sites. Nearest to the guest are 4 O at 1.90 to 1.96 Å and 1 O at 2.16 Å."}}, "hops": [{"hop": 1, "between": ["F", "B"], "largest_moves": "W by 1.3 Å", "r2SCAN_energies_along_it_eV": [2.08, 2.4, 2.08, 1.14, 0.68], "is_the_highest": true, "its_moments_or_occupations_change_on_the_way": true}, {"hop": 2, "between": ["F", "B"], "largest_moves": "O by 0.8 Å", "r2SCAN_energies_along_it_eV": [2.08, 2.23, 1.65, 0.93, 0.68]}], "a_sequence_of_hops_that_repeats": [1, 2], "at_the_highest_saddle": "Nearest to the guest are 5 O at 1.90 to 2.07 Å.", "r2SCAN_top_of_the_lowest_path_found_that_passes_through_A_as_relaxed_eV": 2.45}, "r2SCAN_as_relaxed_by_sites_in_the_supercell_eV": {"96": 2.27, "288": 2.4, "96, for the larger cell's form and saddle": 2.27}, "structures": {"about": "The cells are the host's r²SCAN ones. The atoms are those within 4.5 Å of the guest, in Å from it, as r²SCAN relaxed them. The saddle needn't lie beside the lowest form.", "space_group": "P4_2/mnm (136)", "conventional_cell_ang": [[4.41, 0.0, 0.0], [0.0, 4.41, 0.0], [0.0, 0.0, 2.87]], "supercell_ang": [[8.821, 8.821, 8.609], [8.821, -8.821, -8.609], [-8.821, 8.821, -8.609]], "lowest_form": ["W 0.00 0.00 0.00", "O 0.88 0.88 -1.46", "O -0.88 -0.88 -1.46", "O -1.37 1.37 0.10", "O 1.37 -1.37 0.10", "O 0.99 1.00 1.36", "O -0.99 -1.00 1.36", "Ge 0.00 0.00 -2.89", "Ge 0.25 1.10 3.00", "Ge -0.25 -1.10 3.00", "O -1.34 1.34 -2.79", "O 1.34 -1.34 -2.79", "O -1.41 -3.10 0.05", "O 1.41 3.10 0.05", "O -3.13 -1.37 0.03", "O 3.13 1.37 0.03", "Ge -2.23 2.23 -1.38", "Ge 2.23 -2.23 -1.38", "Ge 2.25 2.26 -1.39", "Ge -2.25 -2.26 -1.39", "Ge -2.37 -2.27 1.44", "Ge 2.37 2.27 1.44", "O -1.48 1.53 2.95", "O 1.48 -1.53 2.95", "Ge -2.35 2.33 1.51", "Ge 2.35 -2.33 1.51", "O -0.84 3.53 -1.34", "O 0.85 -3.53 -1.34", "O -3.54 0.85 -1.35", "O 3.54 -0.85 -1.35", "O -3.55 0.86 1.51", "O 3.55 -0.86 1.51", "O -0.88 3.55 1.51", "O 0.88 -3.55 1.51", "O 1.20 2.85 2.98", "O -1.20 -2.85 2.98", "O -3.10 3.09 0.05", "O 3.10 -3.09 0.05", "O 1.36 3.07 -2.81", "O -1.36 -3.07 -2.81", "O -3.07 -1.36 -2.80", "O 3.07 1.36 -2.80", "Ge 0.01 4.42 0.08", "Ge -0.01 -4.42 0.08", "O 0.86 0.86 -4.27", "O -0.86 -0.86 -4.27", "Ge -4.45 0.02 0.07", "Ge 4.45 -0.02 0.07", "O 3.06 1.36 2.96", "O -3.06 -1.36 2.96"], "highest_saddle": ["W 0.00 0.00 0.00", "O -1.12 1.34 0.76", "O -0.32 -1.65 -0.93", "O 1.16 1.39 -0.82", "O -0.43 -1.02 1.68", "O 1.83 -0.88 0.37", "Ge -2.21 0.06 -0.97", "O 1.21 1.40 1.83", "O -0.87 0.92 -2.40", "Ge 0.40 2.65 0.57", "Ge 0.55 -2.67 0.38", "Ge -2.00 0.16 2.02", "O -2.84 -0.74 0.58", "Ge 2.85 -0.02 -1.00", "O 1.77 -0.79 -2.35", "Ge 2.69 0.07 1.91", "O -0.45 3.20 -0.95", "Ge 0.37 2.32 -2.41", "Ge 0.49 -2.27 -2.47", "O 3.49 0.91 0.46", "O 1.42 -3.18 -1.06", "O -0.98 0.96 3.38", "O -3.24 1.50 -0.95", "O -2.68 -0.82 -2.44", "O -0.96 -3.58 0.49", "O 1.29 -3.00 1.94", "O 1.74 -0.77 3.29", "O -0.39 3.31 2.03", "Ge 0.43 -2.12 3.35", "O -0.41 -1.32 -3.80", "O -3.27 1.45 1.95", "Ge 0.41 2.27 3.37", "O 1.84 3.68 0.49", "Ge -1.74 0.08 -3.82", "O 1.28 1.43 -3.80", "O 3.48 0.94 -2.39", "O 4.04 -1.35 -0.96", "O -0.92 -3.55 -2.40", "O -2.66 -0.81 3.39", "O -3.13 -2.99 -0.94"]}, "warnings_in_any_run_including_those_set_aside": {"cutoff_below_recommended": "The cutoff of 420 eV is below the recommended 500 eV.", "lost_moment": "An atom or the cell lost its initial magnetic moment.", "changed_orbitals": "An atom's p, d or f electrons moved to other orbitals or atoms between two SCF runs.", "changed_spin": "The magnetic moment of an atom or the cell changed by 0.2 Bohr magnetons between two SCF runs.", "neb_electronic_states": "The barrier may be based on energies from two different electronic states.", "neb_end_point": "The last end point is at least 0.012 eV higher than another geometry on the same side of the energy maximum, so the barrier from this end point is underestimated."}, "run_times": ["a first look at one charge, with several r²SCAN relaxations side by side, in our DFT code (97 atoms): 606 s on 16 vCPUs (AMD EPYC).", "a stretch of the search, which is many r²SCAN relaxations and elastic bands, in our DFT code, 8 runs (97 atoms): 6,266 to 7,019 s each on 16 vCPUs (AMD EPYC).", "r²SCAN single point, in our DFT code, 2 runs (97 atoms): 16 to 22 s each on 16 vCPUs (AMD EPYC).", "a stretch of the search, which is many r²SCAN relaxations and elastic bands, in our DFT code, 4 runs (289 atoms): 772 to 6,789 s each on 32 vCPUs (AMD EPYC).", "r²SCAN single point, at the higher cutoff and on the finer mesh, in our DFT code, 5 runs (289 atoms): 526 to 891 s each on 16 vCPUs (AMD EPYC).", "relaxations in r²SCAN and then in HSE06, in our DFT code (97 atoms): 293 s on 16 vCPUs (AMD EPYC).", "elastic bands in r²SCAN and then in HSE06, with their ends' relaxations, in our DFT code, 4 runs (97 atoms): 1,951 to 2,344 s each on 16 vCPUs (AMD EPYC).", "HSE06 single point, in our DFT code (97 atoms): 141 s on 16 vCPUs (AMD EPYC)."]}